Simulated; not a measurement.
{"formula": "Sc3SiSe2", "space_group": "C2/c", "property": "surface energy and work function", "of": {"face": "(1 0 -1)", "termination": "Sc, with ScSiSe2 at 0.09 Å beneath it as cut"}, "method": {"name": "r²SCAN on a slab", "program": "dft", "known_error": "In our r²SCAN tests, work functions were 0.2 eV too low on average and up to 0.7 (37 faces of 16 crystals), and five elements' mean surface energies within 21% of measurement; compounds' are untested."}, "notes": ["The surface stress is rough: in our test on one face of a metal, it went from 0.8 to 1.9 N/m with the mesh and the thickness.", "The cut breaks 8.9 Sc–Se (2.75 to 2.84 Å) and 4.5 Sc–Si (2.66 Å) bonds per nm², for the two new faces together.", "The slab is bare and stoichiometric. A learned potential (PET-OMat) chose its cut and starting positions, from which r²SCAN relaxed it. A reconstruction may have been missed, and no other thickness was tried."], "structure": {"cell": {"a": 6.743, "b": 11.587, "c": 6.688, "beta": 109.72}, "sites": [["Sc", "4c", 0.25, 0.25, 0], ["Sc", "8f", 0.2329, 0.0778, 0.4995], ["Si", "4e", 0, 0.9133, 0.25], ["Se", "4e", 0, 0.2538, 0.25], ["Se", "4e", 0, 0.5826, 0.25]], "relaxed_in": "r²SCAN", "starting_structure": "a calculated one from the Alexandria database", "slab": {"atoms": 48, "thickness_A": 11.0, "surface_cell": {"a": 7.73, "b": 11.59, "gamma": 90.0}}}, "values": {"surface_energy_J_per_m2": 0.68, "work_function_eV": 3.51, "tensile_surface_stress_averaged_over_directions_N_per_m": 1.5, "outer_atoms_move_out_from_slab_middle_A": {"Sc": -0.27}}, "ground_state": {"method": "r²SCAN", "program": "dft", "energy_above_hull_meV_per_atom": 0, "magnetic_order": "none"}, "run_times": {"this_property": ["The learned potential PET-OMat, first guess at the structure, which DFT may not use (12 atoms): 11 s on 4 vCPUs (AMD EPYC).", "The learned potential PET-OMat, screening and relaxations of candidate slabs, 3 runs (at most 112 atoms): from 33 s (1 face) to 4.0 min (17 faces) on 16 vCPUs (AMD EPYC), summing to 5.4 min.", "r²SCAN relaxation in a fixed cell, 5 runs (cell with vacuum): from 48 s (48 atoms, 20 k-points, 5 steps) to 92 s (48 atoms, 18 k-points, 4 steps) on 16 vCPUs (AMD EPYC), summing to 5.9 min.", "r²SCAN single point, 10 runs: from 43 s (12 atoms, 840 k-points) to 2.0 min (48 atoms, 45 k-points, cell with vacuum) on 16 vCPUs (AMD EPYC), summing to 12 min.", "Together these used 6.3 vCPU-hours.", "These runs were for 5 cuts of its faces together."]}}